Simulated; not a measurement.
{"formula": "Mn5Ga6", "space_group": "C2/m", "property": "orbital make-up of the electronic states", "method": {"name": "r²SCAN, with Löwdin's projections of the states", "program": "our DFT code", "known_error": "In our tests on 61 crystals, our DFT code and VASP agreed within 0.05 eV on a centre and 1 point on a share nine times in ten, but another choice of orbitals often changes a share by 10 to 60% of itself, and typically moves a centre by 0.1 eV, or by 0.3 for an early metal's d and 0.7 for a metal's p."}, "notes": ["Our DFT code projects the states on free atoms' orbitals, made orthogonal by Löwdin's method, and our own script averages over energy, so counts and shares are approximate.", "A shell's centre is the mean energy of the middle 80% of its filled states, over all its element's atoms, and its marks are the means around their 10% and 90% points. Its count includes its share of the bonds, so a formally empty shell has one too.", "Energies are from the Fermi level, and states are counted down to −12 eV, or −17 for Ga 4s and Ga 4p. A shell may have gaps between its marks, so its centre is a mean and needn't be a level. Weight in a distant band can pull a mark far out, and the centre too.", "Densities of states are of both spins, and are converged to about 5%, except beside narrow peaks and in dips. Those at the Fermi level are averaged over about 0.1 eV, so beside a steep edge they take in its tail.", "The rest of the states lies in shells that aren't named, such as most elements' outer s, or in no orbital, as between the atoms. Most metals' empty p shells aren't projected on, so their neighbours' counts and shares take in part of that weight.", "The remaining notes are on the crystal's structure and ground state.", "r²SCAN can give a metal moments that are too large, or that the real one lacks, and can choose the wrong order.", "r²SCAN's large moments on Mn made several metals' volumes over 5% too large in our tests."], "caution": "The crystal's structure or ground state is in some doubt; see the notes after the results.", "values": {"filled_shells": {"Mn 3d": {"electrons_per_atom": 5.7, "centre_eV": -2.61, "lower_mark_eV": -4.4, "upper_mark_eV": -0.7}, "Ga 4s": {"electrons_per_atom": 1.2, "centre_eV": -6.93, "lower_mark_eV": -9.9, "upper_mark_eV": -2.6}, "Ga 4p": {"electrons_per_atom": 2.4, "centre_eV": -3.64, "lower_mark_eV": -8.2, "upper_mark_eV": -0.7}}, "states_at_the_fermi_level_per_eV_per_atom": 0.47, "mean_states_per_eV_per_atom_in_ranges_from_the_fermi_level": {"−1.5 to 0 eV": 0.58, "−0.3 to 0 eV": 0.53, "0 to 0.3 eV": 0.42, "0 to 1.5 eV": 0.39}, "shares_at_the_fermi_level_percent": {"Mn 3d": 61, "Ga 4p": 31, "Ga 4s": 2, "the rest": 6}, "states_at_the_fermi_level_per_eV_per_atom_of_its_element": {"Mn 3d": 0.63, "Ga 4s": 0.022, "Ga 4p": 0.27}}, "structure": {"cell": {"a": 13.212, "b": 5.565, "c": 4.523, "beta": 95.93}, "sites": [["Mn", "2a", 0, 0, 0], ["Mn", "4i", 0.1647, 0, 0.6654], ["Mn", "4i", 0.334, 0, 0.3278], ["Ga", "4h", 0, 0.2606, 0.5], ["Ga", "8j", 0.1645, 0.2548, 0.1649]], "relaxed_in": "r²SCAN", "starting_structure": "a calculated one from the Alexandria database"}, "ground_state": {"method": "r²SCAN", "program": "our DFT code", "energy_above_hull_meV_per_atom": 40, "magnetic_order": "antiferromagnetic"}, "notes_on_the_results": {"notes": ["Within 1.5 eV of the Fermi level the density of states, per eV and atom and averaged over about 0.1 eV, is highest (0.65) at −0.40 eV. Within 1.5 eV of the Fermi level it is lowest (0.31) at +0.90 eV.", "The remaining notes are on the crystal's structure and ground state.", "The crystal's relaxation began in space group Immm with 11 atoms in the primitive cell, and didn't keep that symmetry.", "Against the structure on which the magnetic orders were first compared, the lowest one's relaxation strains the crystal by up to 13.3%."]}, "run_times": {"this_property": ["Our DFT code, r²SCAN single point with density of states (22 atoms, 7×7×7 k-mesh, 13×13×13 k-mesh for the density of states, spin-polarised): 4.4 min on 16 vCPUs (AMD EPYC)."]}}